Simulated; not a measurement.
{"formula": "Sn2OF2", "space_group": "C2/m", "property": "Raman spectrum", "method": {"name": "harmonic modes at Γ, from force constants by displacements in r²SCAN+rVV10, and Born charges and Raman tensors by perturbation theory in r²SCAN, with Placzek's formula for a powder's areas at 532 nm and 300 K, off resonance", "program": "The DFT code, with our own scripts for the modes, their symmetries and their areas", "known_error": "In our tests on 40 insulators, half of 110 measured Raman lines were met within 1.4%, and nine in ten within 7%; the line of largest area was the one that is measured strongest in 8 of 10 crystals (whose spectra we took from memory), and no efficiency was set against a measured one."}, "notes": ["Strongest means of largest area. Widths aren't calculated, and a narrow line may stand taller.", "Only a few kinds of bond are examined in naming a mode's motion, so it may also stretch others.", "The values leave out spin–orbit coupling.", "The remaining notes are on the crystal's structure and ground state.", "The gap in r²SCAN+rVV10 is typically 20 to 30% too narrow, by our tests."], "caution": "Some of these results are doubtful; see the notes after them.", "values": {"lines_allowed_by_symmetry": 15, "strongest_line_cm-1": 208, "strongest_line_percent_of_area": 22, "strongest_line_efficiency_1e-9_per_cm_per_sr": 490, "total_efficiency_1e-9_per_cm_per_sr": 2200, "lines": [{"frequency_cm-1": 44, "symmetry": "Bg", "area_percent_of_strongest": null, "kinetic_energy_and_motion": "Sn 91%"}, {"frequency_cm-1": 68, "symmetry": "Ag", "area_percent_of_strongest": 51, "kinetic_energy_and_motion": "F 69%, O 22%"}, {"frequency_cm-1": 81, "symmetry": "Bg", "area_percent_of_strongest": 80, "kinetic_energy_and_motion": "Sn 92%"}, {"frequency_cm-1": 100, "symmetry": "Ag", "area_percent_of_strongest": 44, "kinetic_energy_and_motion": "Sn 85%"}, {"frequency_cm-1": 119, "symmetry": "Bg", "area_percent_of_strongest": 4, "kinetic_energy_and_motion": "F 88%"}, {"frequency_cm-1": 127, "symmetry": "Ag", "area_percent_of_strongest": 26, "kinetic_energy_and_motion": "Sn 92%"}, {"frequency_cm-1": 143, "symmetry": "Bg", "area_percent_of_strongest": 7, "kinetic_energy_and_motion": "F 69%, Sn 31%"}, {"frequency_cm-1": 180, "symmetry": "Bg", "area_percent_of_strongest": 15, "kinetic_energy_and_motion": "Sn 60%, F 40%"}, {"frequency_cm-1": 208, "symmetry": "Ag", "area_percent_of_strongest": 100, "kinetic_energy_and_motion": "Sn 52%, F 43%"}, {"frequency_cm-1": 237, "symmetry": "Ag", "area_percent_of_strongest": 37, "kinetic_energy_and_motion": "F 60%, Sn 23%, O 17%"}, {"frequency_cm-1": 274, "symmetry": "Ag", "area_percent_of_strongest": 46, "kinetic_energy_and_motion": "O 50%, Sn 29%, F 21%"}, {"frequency_cm-1": 306, "symmetry": "Bg", "area_percent_of_strongest": 8, "kinetic_energy_and_motion": "F 90%; stretches Sn–F"}, {"frequency_cm-1": 352, "symmetry": "Ag", "area_percent_of_strongest": 31, "kinetic_energy_and_motion": "F 92%; stretches Sn–F"}, {"frequency_cm-1": 431, "symmetry": "Bg", "area_percent_of_strongest": 3, "kinetic_energy_and_motion": "O 96%; stretches Sn–O"}, {"frequency_cm-1": 638, "symmetry": "Ag", "area_percent_of_strongest": "<1", "kinetic_energy_and_motion": "O 96%; stretches Sn–O"}], "optical_modes_by_where_symmetry_allows_them": {"Raman": "8Ag + 7Bg", "infrared": "5Au + 7Bu"}, "mean_electronic_permittivity": 4.52}, "structure": {"cell": {"a": 9.216, "b": 7.872, "c": 5.013, "beta": 97.35}, "sites": [["Sn", "4g", 0, 0.2083, 0], ["Sn", "4i", 0.288, 0, 0.4861], ["O", "4i", 0.1071, 0, 0.1987], ["F", "8j", 0.1768, 0.1816, 0.7046]], "relaxed_in": "r²SCAN+rVV10", "starting_structure": "a measured one from the Crystallography Open Database"}, "ground_state": {"method": "r²SCAN+rVV10", "program": "dft", "energy_above_hull_meV_per_atom": 15, "magnetic_order": "none"}, "notes_on_the_results": {"notes": ["Its lines under 50 cm⁻¹ aren't counted among the strongest, in the shares or in the efficiencies. They lie close to the laser's own line, and their areas go nearly as the inverse square of an unsure frequency. As calculated, and in percent of the strongest line above 50 cm⁻¹, the area is 62 at 44 cm⁻¹.", "The line at 81 cm⁻¹ is 80% as strong as the strongest, so the calculation's error could make them change places.", "In the vibration at 208 cm⁻¹, with the largest move of an atom taken as 0.1 Å, the first-order changes of length include +0.02 to +0.04 Å for Sn–O (2.06 to 2.10 Å long, and changing most at 2.10) and +0.04 Å for Sn–F (2.14 to 2.35 Å long).", "For the three strongest lines above 50 cm⁻¹, the sites with at least 15% of the kinetic energy are: Sn1 (44%) and F (43%) in the Ag line at 208 cm⁻¹; Sn1 (91%) in the Bg line at 81 cm⁻¹; F (69%) and O (22%) in the Ag line at 68 cm⁻¹. An element's sites are numbered in the structure's order.", "With a least direct gap of only 2.76 eV in r²SCAN+rVV10, the Raman strengths are rough, and in our test a gap of 1.2 eV gave ZnO the wrong strongest line. They grow fast as a gap narrows, so any error in the gap shows in them, and a laser of 2.33 eV that is near the real gap, or above it, gives other strengths, by resonance.", "A separate calculation of its harmonic spectrum, by frozen waves, found no imaginary mode at its own wavevectors.", "The remaining notes are on the crystal's structure and ground state.", "Learned potentials relaxed some other structures of this formula and put them higher, and DFT didn't calculate them, so one may still be lower."]}, "run_times": {"this_property": ["r²SCAN+rVV10 finite-difference Γ-point phonons with their ground state (10 atoms, 90 k-points): 52 s on 16 vCPUs (AMD EPYC).", "r²SCAN DFPT permittivity and Born charges with their ground state (10 atoms, 90 k-points, further k-points of its own for the field's response): 19 s on 16 vCPUs (AMD EPYC).", "r²SCAN DFPT Raman tensors and χ⁽²⁾ with their ground state (10 atoms, 80 k-points, further k-points of its own for the field's response): 1.9 min on 16 vCPUs (AMD EPYC).", "Together these used 50 vCPU-minutes."]}}